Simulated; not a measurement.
{"reaction": "Si(allyl)H3 → SiH3 + allyl", "what": "Loss of allyl from (allyl)silane as a radical, in the gas", "ligands": {"allyl": "allyl"}, "about": "Each species is calculated as one uncharged molecule in vacuum, in its lowest form found, whatever its form in a real solid, liquid or vapour. Molecules are chosen to fill series, and some have never been made.", "series": ["Loss of X from SiH3X as a radical, in the gas", "Loss of allyl from Si(allyl)Z3 as a radical, in the gas"], "method": {"program": "The DFT code, in Gaussian basis sets, with all electrons and scalar relativity (X2C).", "structures": "Shapes, conformers and spins were searched with the learned potential OrbMol-v2. The lowest few of each spin were then relaxed in PBE0-D3(BJ), which also gave the harmonic vibrations. That used x2c-TZVPPall on C and H, and the energies' basis on other atoms.", "energies": "Single points on those structures, each with a search for lower electronic states, in x2c-TZVPPall (quadruple zeta from K on) with added diffuse functions, and with no counterpoise correction. Open shells are unrestricted, and so is a singlet where that lowers it. Each species has the spin that is lowest in ωB97M-V, which is the main method. ωB97M(2) is a double hybrid.", "CCSD(T)": "On restricted Hartree–Fock orbitals, in x2c-TZVPPall, plus MP2's change on going to x2c-QZVPPall with added diffuse functions. Hf to Hg instead have cc-pwCVTZ-PP and cc-pwCVQZ-PP, with core potentials. The valence is correlated, with any shells just under it, and the rest is frozen. It isn't extrapolated to a complete basis. Where CCSD(T)'s reference wasn't Hartree–Fock's lowest determinant, both runs of MP2 kept that reference, by maximum overlap. ", "thermal_terms": "An ideal gas at 1 bar, of rigid rotors with PBE0-D3(BJ)'s unscaled harmonic vibrations. The entropy of modes under about 100 cm⁻¹ is damped by Grimme's formula. Only one conformer counts, so entropies and free energies of floppy molecules are rough. All the methods share these terms, and the spin–orbit shift.", "charges_and_bond_orders": "Intrinsic charges and spin populations come from the DFT code's own form of intrinsic atomic orbitals, and bond orders are Wiberg–Mayer indices in similar orbitals.", "spin_orbit_coupling": "Only degenerate radicals' first-order lowering is counted, from their PBE0 orbitals, or for a free atom from the DFT code's built-in PBE atom."}, "check_against_measurements": "This reaction counts as unchecked, as the check had too few cases like it. On 36 measured main-group bond enthalpies (nearly all to H, halogens or alkyls, and none of them to Ga or In), ωB97M-V is off by a mean of 10 kJ/mol (3.1%), and passes the marks that were set beforehand.", "check_of_the_search": "Of 139 random reactions that were searched again, with 2.5 times the effort and other random starts, 0 of 263 species and 2 of 32 saddles came out over 4 kJ/mol lower. The largest fall in a barrier was 41 kJ/mol (13%). The reaction enthalpies moved by a mean of 0.1 kJ/mol (0.04%). That leaves out 1 whose repeat hadn't ended.", "doubts": ["Some of these results are doubtful; see the notes after them."], "products_less_reactants": {"enthalpy_at_298_K_kJ_per_mol": {"ωB97M-V": 304.7, "PBE0-D3(BJ)": 284.0, "r²SCAN-D4": 263.6, "ωB97M(2)": 307.0, "CCSD(T)": 298.2}, "agreement": "The 5 values agree on its sign. They span 43 kJ/mol, or 14% of ωB97M-V's.", "its_parts_kJ_per_mol": {"ωB97M-V electronic energy": 320.3, "spin–orbit shift": 0.0, "PBE0-D3(BJ) zero-point energy": -19.9, "heating to 298 K": 4.4}, "PBE0-D3(BJ)_entropy_at_298_K_J_per_mol_K": 151, "ωB97M-V_Gibbs_energy_at_1_bar_kJ_per_mol": {"298 K": 260, "500 K": 228, "700 K": 197}, "D3(BJ)_dispersion's_part_of_PBE0's_value_kJ_per_mol": 7.8}, "the_broken_bond_in_PBE0-D3(BJ)": {"ligand": "allyl", "binds": "by 1 of its 3 possible donor atoms", "distances_Å": {"Si–C": [1.886, 2.794, 3.735]}, "sum_of_those_bonds'_orders": 0.93, "relaxed_force_constant_N_per_m": 266, "ligand's_intrinsic_charge_e": -0.27, "ligand's_Bader_charge_e": -0.68, "electronic_energy_to_part_the_unrelaxed_fragments_kJ_per_mol": 366, "their_relaxation_afterwards_kJ_per_mol": {"the rest": -1, "the ligand": -65}}, "ceilings_on_the_rate": {"method": "A rough ceiling, as no path was searched: the equilibrium constant, times the rate at which the two products would rejoin if every collision of hard spheres 5 Å across did so, and at most kT/h. A barrier to rejoining, a change of spin or the need to line up makes the real rate lower, perhaps by powers of ten. It's the forward rate alone, in the high-pressure limit, so a small molecule at a reactor's pressure can be far slower, and a surface far faster. The rates aren't checked against measurements, and an error of 10 kJ/mol changes one 8-fold at 300 °C. The methods share their entropies, whose error can be tenfold too, and isn't in the spread.", "200 °C": {"log10_of_the_rate_per_s": {"ωB97M-V": -15.7, "PBE0-D3(BJ)": -13.4, "r²SCAN-D4": -11.1, "ωB97M(2)": -15.9, "CCSD(T)": -15.0}, "spread_across_methods_in_powers_of_ten": 4.8, "in_ωB97M-V": {"set_by": "the products' parting", "ΔH_kJ_per_mol": 305, "log10_of_the_prefactor_of_exp(−ΔH/RT)_per_s": 18.0}}, "300 °C": {"log10_of_the_rate_per_s": {"ωB97M-V": -9.8, "PBE0-D3(BJ)": -7.9, "r²SCAN-D4": -6.1, "ωB97M(2)": -10.0, "CCSD(T)": -9.2}, "spread_across_methods_in_powers_of_ten": 4.0, "in_ωB97M-V": {"set_by": "the products' parting", "ΔH_kJ_per_mol": 304, "log10_of_the_prefactor_of_exp(−ΔH/RT)_per_s": 17.9}}, "400 °C": {"log10_of_the_rate_per_s": {"ωB97M-V": -5.7, "PBE0-D3(BJ)": -4.1, "r²SCAN-D4": -2.5, "ωB97M(2)": -5.9, "CCSD(T)": -5.2}, "spread_across_methods_in_powers_of_ten": 3.4, "in_ωB97M-V": {"set_by": "the products' parting", "ΔH_kJ_per_mol": 304, "log10_of_the_prefactor_of_exp(−ΔH/RT)_per_s": 17.9}}}, "species": [{"species": "Si(allyl)H3", "name": "(allyl)silane", "formula": "C3H8Si", "spin": "singlet", "starts_relaxed": {"by the learned potential": 32, "by DFT, until clearly higher": 3}, "in_PBE0-D3(BJ)": {"bonds_to_the_centre": [{"ligand": "allyl", "count": 1, "binds": "by 1 of its 3 possible donor atoms", "distances_Å": {"Si–C": [1.886, 2.794, 3.735]}, "sum_of_those_bonds'_orders": 0.93, "relaxed_force_constant_N_per_m": 266, "ligand's_intrinsic_charge_e": -0.27}, {"ligand": "H", "count": 3, "distances_Å": {"Si–H": 1.488}, "bond_order": 0.96, "relaxed_force_constant_N_per_m": 279, "ligand's_intrinsic_charge_e": -0.13}], "angles_degrees": {"H–Si–H": [109], "H–Si–allyl": [110]}, "centre's_charge_e": {"intrinsic": 0.65, "Bader": 2.71}, "dipole_moment_D": 0.57, "highest_filled_level_eV": -7.21, "orbital_gap_eV": 7.03, "zero_point_energy_kJ_per_mol": 249.1, "entropy_at_298_K_J_per_mol_K": 323, "strongest_harmonic_infrared_bands_[cm⁻¹,km/mol]": [[844, 41], [921, 220], [943, 139], [2211, 221], [2225, 93]], "atoms_Å": "Si 0.000 0.000 0.000; C -0.780 -2.786 -2.363; C -1.192 -1.589 -1.966; C -1.377 -1.165 -0.551; H -0.572 -3.578 -1.651; H -0.639 -3.015 -3.411; H -1.384 -0.827 -2.719; H -1.386 -2.029 0.119; H -2.328 -0.638 -0.422; H -0.269 0.513 1.370; H 1.301 -0.716 -0.003; H 0.089 1.156 -0.931"}}, {"species": "SiH3", "name": "silyl radical", "formula": "H3Si", "spin": "doublet", "⟨S²⟩_in_ωB97M-V": 0.751, "starts_relaxed": {"by the learned potential": 16, "by DFT, until clearly higher": 3}, "in_PBE0-D3(BJ)": {"bonds_to_the_centre": [{"ligand": "H", "count": 3, "distances_Å": {"Si–H": 1.485}, "bond_order": 0.98, "relaxed_force_constant_N_per_m": 282, "ligand's_intrinsic_charge_e": -0.1}], "angles_degrees": {"H–Si–H": [111]}, "centre's_charge_e": {"intrinsic": 0.3, "Bader": 2.0}, "centre's_intrinsic_spin_population": 1.01, "dipole_moment_D": 0.01, "highest_filled_level_eV": -6.4, "orbital_gap_eV": 3.84, "zero_point_energy_kJ_per_mol": 55.4, "entropy_at_298_K_J_per_mol_K": 217, "strongest_harmonic_infrared_bands_[cm⁻¹,km/mol]": [[746, 54], [925, 114], [2195, 7], [2235, 209]], "atoms_Å": "Si 0.000 0.000 0.000; H 1.078 -0.775 -0.666; H 0.330 1.447 0.047; H -0.283 -0.531 1.358"}}, {"species": "allyl", "name": "allyl radical", "formula": "C3H5", "smiles": "[CH2]C=C", "spin": "doublet", "⟨S²⟩_in_ωB97M-V": 0.783}], "notes_on_the_results": {"doubts": ["The DFT code warned of allyl in CCSD(T) (reference not lowest), so that method's value is less sure."]}, "run_times": ["search over shapes, conformers and spins, with the learned potential OrbMol-v2, 3 runs (4 to 12 atoms): 11 to 45 s each on 4 vCPUs (AMD EPYC).", "PBE0-D3(BJ) relaxations and vibrations, in the DFT code, 3 runs (4 to 12 atoms): 10 to 95 s each on 4 vCPUs (AMD EPYC).", "single points in four functionals, with PBE0's charges and bond orders, in the DFT code, 3 runs (4 to 12 atoms): 11 to 58 s each on 4 vCPUs (AMD EPYC).", "CCSD(T) in a triple-zeta basis, and MP2 in a quadruple-zeta one, in the DFT code, 3 runs (8 to 12 atoms): 27 to 34 s each on 8 vCPUs (AMD EPYC).", "CCSD(T) in a triple-zeta basis, and MP2 in a quadruple-zeta one, in the DFT code (4 atoms): 4 s on 4 vCPUs (AMD EPYC).", "PBE0-D3(BJ) single points of the two unrelaxed fragments, in the DFT code (4 atoms): 6 s on 4 vCPUs (AMD EPYC)."]}